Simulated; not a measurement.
{"formula": "La4ZnGa3", "space_group": "I4/mmm", "property": "surface energy and work function", "of": {"face": "(1 0 1)", "terminations": ["Zn, with La at 0.63 Å beneath it as cut", "La, with Ga at 0.62 Å, La at 1.25 Å, Ga at 1.88 Å, La at 2.51 Å and Ga at 3.14 Å beneath it as cut"]}, "method": {"name": "r²SCAN on a slab", "program": "dft", "known_error": "In our r²SCAN tests, work functions were 0.2 eV too low on average and up to 0.7 (37 faces of 16 crystals), and five elements' mean surface energies within 21% of measurement; compounds' are untested."}, "notes": ["The surface stress is rough: in our test on one face of a metal, it went from 0.8 to 1.9 N/m with the mesh and the thickness.", "The cut breaks 14.0 La–Ga (3.25 to 3.29 Å), 11.7 La–La (3.76 to 3.81 Å) and 9.3 La–Zn (3.27 Å) bonds per nm², for the two new faces together.", "The slab's two sides differ, so its energy and stress are their means, and any pair of numbers is in the order of the terminations.", "The slab is bare and stoichiometric. A learned potential (PET-OMat) chose its cut and starting positions, from which r²SCAN relaxed it, with its middle held. A reconstruction may have been missed, and no other thickness was tried."], "caution": "Some of these results are doubtful; see the notes after them.", "values": {"mean_surface_energy_J_per_m2": 0.97, "work_function_eV": [3.35, 2.62], "mean_tensile_surface_stress_averaged_over_directions_N_per_m": 1.1, "outer_atoms_move_out_from_slab_middle_A": [{"Zn": -0.33}, {"La": -0.26}]}, "structure": {"cell": {"a": 5.313, "c": 15.214}, "sites": [["La", "8g", 0, 0.5, 0.1251], ["Zn", "2a", 0, 0, 0], ["Ga", "2b", 0, 0, 0.5], ["Ga", "4e", 0, 0, 0.2478]], "relaxed_in": "r²SCAN", "starting_structure": "a calculated one from the Alexandria database", "slab": {"atoms": 24, "thickness_A": 15.0, "surface_cell": {"a": 5.31, "b": 8.48, "gamma": 108.2}}}, "ground_state": {"method": "r²SCAN", "program": "dft", "energy_above_hull_meV_per_atom": 50, "magnetic_order": "none"}, "notes_on_the_results": {"notes": ["Another cut of this face, which the learned potential puts about as low or lower, wasn't calculated to the end or failed a check."]}, "run_times": {"this_property": ["The learned potential PET-OMat, first guess at the structure, which DFT may not use (8 atoms): 11 s on 4 vCPUs (AMD EPYC).", "The learned potential PET-OMat, screening and relaxations of candidate slabs, 4 runs (at most 112 atoms): from 32 s (1 face) to 5.5 min (14 faces) on 16 vCPUs (AMD EPYC), summing to 7.5 min.", "r²SCAN relaxation in a fixed cell, 5 runs (cell with vacuum): from 25 s (16 atoms, 49 k-points, 4 steps) to 6.0 min (48 atoms, 20 k-points, 11 steps) on 16 vCPUs (Intel Xeon), summing to 13 min.", "r²SCAN single point, 9 runs: from 42 s (16 atoms, 121 k-points, cell with vacuum) to 7.0 min (48 atoms, 42 k-points, cell with vacuum) on 16 vCPUs (Intel Xeon), summing to 21 min.", "r²SCAN single point (8 atoms, 1,089 k-points): 90 s on 4 vCPUs (Intel Xeon).", "Together these used 11 vCPU-hours.", "These runs were for 5 cuts of its faces together."]}}